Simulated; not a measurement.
{"formula": "CsCaSmCl6", "space_group": "P-31c", "property": "effective masses", "method": {"name": "r²SCAN+rVV10 without spin–orbit coupling or phonons, as the bare bands' conductivity masses, averaged over each edge's carriers at 300 K", "program": "Our DFT code and BoltzTraP2 26.3.1"}, "notes": ["A carrier's mass is the harmonic mean over directions.", "The distance to the next band is the least at one k-point, among the states within 0.1 eV of the edge.", "Real 4f levels, which are left out, can lie within the gap, and then take the place of a band edge.", "Coordinates of k are in the reciprocal axes of the conventional cell.", "The remaining notes are on the crystal's structure and ground state.", "Sm is calculated as trivalent, with its 4f electrons held in the core, so their moment and levels are left out. Its PAW file is pslibrary's, regenerated with an added f projector that was set by agreement with VASP.", "Sm's empty 4f level may really lie below the conduction band, and narrow the gap.", "The gap in r²SCAN+rVV10 is usually too narrow, unless a real 4f level lies inside it."], "caution": "Some of these results are doubtful; see the notes after them.", "values": {"electron_mass_mₑ": 9.4, "electron_masses_by_direction_mₑ": {"in the ab plane": 7.2, "along c": 25}, "electron_density_of_states_mass_mₑ": 16, "effective_density_of_conduction_states_at_300_K_per_cm3": 1.7e+21, "conduction_bottom_at": "near k = (0.27, 0.27, 0.33)", "distance_to_the_next_conduction_band_eV": 0.0, "hole_mass_mₑ": 6.1, "hole_masses_by_direction_mₑ": {"in the ab plane": 6.0, "along c": 6.4}, "hole_density_of_states_mass_mₑ": 10, "effective_density_of_valence_states_at_300_K_per_cm3": 8e+20, "valence_top_at": "Γ", "distance_to_the_next_valence_band_eV": 0.0}, "structure": {"cell": {"a": 7.159, "c": 14.425}, "sites": [["Cs", "2b", 0, 0, 0], ["Ca", "2c", "1/3", "2/3", 0.25], ["Sm", "2d", "2/3", "1/3", 0.25], ["Cl", "12i", 0.0026, 0.3869, 0.6419]], "relaxed_in": "r²SCAN+rVV10", "starting_structure": "a calculated one from the Alexandria database"}, "ground_state": {"method": "r²SCAN+rVV10", "program": "our DFT code", "energy_above_hull_meV_per_atom": 58, "magnetic_order_without_4f_moments": "none"}, "notes_on_the_results": {"notes": ["The interpolation failed our checks on a uniform k-mesh of 108 points, so these masses are from one of 256, with any finer points near the band edges."], "on_the_method": {"known_error": "We have no test on bands as narrow as its electrons' and holes', whose masses depend strongly on the functional, and whose real carriers often hop as small polarons."}}, "run_times": {"this_property": ["Our DFT code, r²SCAN+rVV10 single point with band energies, 11 runs (18 atoms, 32 k-points): from 11 s (bands at 35 k-points) to 71 s (bands at 320 k-points) on 16 vCPUs (Intel Xeon), summing to 6.5 min.", "Our DFT code, r²SCAN+rVV10 single point with band energies, 2 runs (18 atoms, 32 k-points, bands at 1 k-point): 17 to 20 s each on 4 vCPUs (Intel Xeon).", "BoltzTraP2, band interpolation and Boltzmann transport, 2 runs (18 atoms, 25 bands): 9 s (164 irreducible k-points) and 72 s (1,010 irreducible k-points) on 4 vCPUs (AMD EPYC).", "Together these used 1.9 vCPU-hours."]}}